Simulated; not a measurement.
{"formula": "Mg5HfPd6", "space_group": "Immm", "property": "orbital make-up of the electronic states", "method": {"name": "r²SCAN, with Löwdin's projections of the states", "program": "our DFT code", "known_error": "In our tests on 61 crystals, our DFT code and VASP agreed within 0.05 eV on a centre and 1 point on a share nine times in ten, but another choice of orbitals often changes a share by 10 to 60% of itself, and typically moves a centre by 0.1 eV, or by 0.3 for an early metal's d and 0.7 for a metal's p."}, "notes": ["Our DFT code projects the states on free atoms' orbitals, made orthogonal by Löwdin's method, and our own script averages over energy, so counts and shares are approximate.", "A shell's centre is the mean energy of the middle 80% of its filled states, over all its element's atoms, and its marks are the means around their 10% and 90% points. Its count includes its share of the bonds, so a formally empty shell has one too.", "Energies are from the Fermi level, and states are counted down to −12 eV, or −17 for Hf 5d. A shell may have gaps between its marks, so its centre is a mean and needn't be a level. Weight in a distant band can pull a mark far out, and the centre too.", "Densities of states are of both spins, and are converged to about 5%, except beside narrow peaks and in dips. Those at the Fermi level are averaged over about 0.1 eV, so beside a steep edge they take in its tail.", "These states are calculated without spin–orbit coupling, which would split Hf 5d."], "caution": "Some of these results are doubtful; see the notes after them.", "values": {"filled_shells": {"Hf 5d": {"electrons_per_atom": 3.0, "centre_eV": -3.19, "lower_mark_eV": -5.1, "upper_mark_eV": -0.4}, "Pd 4d": {"electrons_per_atom": 9.5, "centre_eV": -3.45, "lower_mark_eV": -4.7, "upper_mark_eV": -2.3}}, "states_at_the_fermi_level_per_eV_per_atom": 0.42, "mean_states_per_eV_per_atom_in_ranges_from_the_fermi_level": {"−1.5 to 0 eV": 0.31, "−0.3 to 0 eV": 0.42, "0 to 0.3 eV": 0.39, "0 to 1.5 eV": 0.39}, "shares_at_the_fermi_level_percent": {"Pd 4d": 22, "Hf 5d": 18, "the rest": 60}, "states_at_the_fermi_level_per_eV_per_atom_of_its_element": {"Hf 5d": 0.92, "Pd 4d": 0.19}}, "structure": {"cell": {"a": 4.555, "b": 6.321, "c": 13.542}, "sites": [["Mg", "2a", 0, 0, 0], ["Mg", "4i", 0, 0, 0.3307], ["Mg", "4j", 0.5, 0, 0.1666], ["Hf", "2d", 0.5, 0, 0.5], ["Pd", "4h", 0, 0.2487, 0.5], ["Pd", "8l", 0, 0.2527, 0.1647]], "relaxed_in": "r²SCAN", "starting_structure": "a calculated one from the Alexandria database"}, "ground_state": {"method": "r²SCAN", "program": "our DFT code", "energy_above_hull_meV_per_atom": 0, "magnetic_order": "none"}, "notes_on_the_results": {"notes": ["Within 1.5 eV of the Fermi level the density of states, per eV and atom and averaged over about 0.1 eV, is highest (0.45) at −0.45 eV. Within 1.5 eV of the Fermi level it is lowest (0.20) at −0.80 eV.", "The rest of the states lies in shells that aren't named, such as most elements' outer s, or in no orbital, as between the atoms. At the Fermi level it is so large that the named shells are a poor description. Most metals' empty p shells aren't projected on, so their neighbours' counts and shares take in part of that weight."]}, "run_times": {"this_property": ["Our DFT code, r²SCAN single point with density of states (12 atoms, 8×8×8 k-mesh, 15×15×15 k-mesh for the density of states): 40 s on 16 vCPUs (AMD EPYC)."]}}